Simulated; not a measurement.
{"formula": "C13H9BrF5N", "space_group": "Pc", "property": "refractive index and optical absorption", "method": {"name": "r²SCAN+rVV10 by independent particles, moved to HSE06's gap, without excitons, local fields, phonons or spin–orbit coupling", "program": "dft", "known_error": "In our tests on three crystals of molecules or rare-gas atoms the refractive index was 6 to 9% too high, partly because their relaxed cells are denser than the measured ones."}, "notes": ["Local fields, which are strong in a molecule or a molecular ion, would lower the index most along its bonds, and can halve the birefringence.", "The onsets rest on HSE06's gap, which is too narrow in such crystals, and leave out excitons, which lower a real edge and so take back much of that error, or reverse it. In our two tests, that gap lay 0.3 and 0.4 eV above the measured edge of absorption.", "The remaining notes are on the crystal's structure and ground state.", "In a crystal of molecules, the gap in r²SCAN+rVV10 was typically 35 to 45% narrower than by G₀W₀ in our tests."], "caution": "Some of these results are doubtful; see the notes after them.", "structure": {"cell": {"a": 11.246, "b": 7.647, "c": 7.74, "beta": 100.54}, "sites": [["C", "2a", 0, 0.115, 0], ["C", "2a", 0.0149, 0.312, 0.7613], ["C", "2a", 0.1188, 0.1523, 0.0781], ["C", "2a", 0.1334, 0.3504, 0.8379], ["C", "2a", 0.1832, 0.2707, -0.0044], ["C", "2a", 0.3962, 0.2039, 0.9884], ["C", "2a", 0.5245, 0.2342, 0.0752], ["C", "2a", 0.5753, 0.1392, 0.2235], ["C", "2a", 0.6006, 0.349, 0.0083], ["C", "2a", 0.6949, 0.1581, 0.3045], ["C", "2a", 0.7212, 0.3687, 0.0858], ["C", "2a", 0.769, 0.2726, 0.2342], ["C", "2a", 0.9481, 0.1951, 0.8429], ["H", "2a", 0.1599, 0.0914, 0.2012], ["H", "2a", 0.1867, 0.4409, 0.7763], ["H", "2a", 0.3255, 0.4437, 0.0541], ["H", "2a", 0.324, 0.2887, 0.2088], ["H", "2a", 0.3718, 0.0667, -0.0006], ["H", "2a", 0.3817, 0.2406, 0.85], ["H", "2a", 0.8551, 0.1661, 0.7834], ["H", "2a", 0.9487, 0.0227, 0.0628], ["H", "2a", 0.9756, 0.3734, 0.6381], ["N", "2a", 0.309, 0.3097, 0.0724], ["Br", "2a", 0.3444, 0.2827, 0.4979], ["F", "2a", 0.5081, 0.0226, 0.2897], ["F", "2a", 0.5597, 0.4414, 0.8638], ["F", "2a", 0.7389, 0.0664, 0.4491], ["F", "2a", 0.7913, 0.4805, 0.0183], ["F", "2a", 0.8841, 0.2908, 0.3092]], "relaxed_in": "r²SCAN+rVV10", "starting_structure": "a measured one from the Crystallography Open Database"}, "values": {"refractive_index_at_long_wavelengths": 1.69, "electronic_permittivity": 2.84, "refractive_index_at_589_nm": 1.72, "refractive_index_at_589_nm_by_polarisation": {"along b": 1.65, "at 25° from c": 1.68, "at 35° from a": 1.83}, "birefringence_at_long_wavelengths": 0.158, "birefringence_at_589_nm": 0.177, "abbe_number": 27, "onset_of_direct_absorption_at_1_per_μm_eV": 4.98, "onset_above_band_gap_eV": 0.11, "onset_of_direct_absorption_at_10_per_μm_eV": 5.31, "direct_absorption_at_589_nm_per_μm": 0, "efficiency_of_an_ideal_solar_cell_0.5_μm_thick_by_direct_absorption_percent": 0.0}, "ground_state": {"method": "r²SCAN+rVV10", "program": "dft", "energy_above_hull_meV_per_atom": 313, "magnetic_order": "none"}, "notes_on_the_results": {"notes": ["Every transition is moved up by 0.86 eV, which makes the least direct gap 4.87 eV, as in HSE06. That is also its band gap.", "The transition across r²SCAN+rVV10's least direct gap, at Γ, is forbidden or nearly so: its Kane energy 2|p|²/m is under 0.01 eV. The first transition at that point whose mean Kane energy is 1 eV or more lies 0.79 eV higher.", "The polarisations' onsets lie close together: their spread, from where one reaches 1 per μm to where all do, is 0.05 eV.", "Up to 12 eV, the mean ε₂, smoothed by 0.1 eV, has peaks of 6.3 at 6.4 eV and 2.0 at 11.5 eV.", "Spin–orbit coupling, which is left out, narrows the band gap by 0.10 eV, and may move the onsets by as much."]}, "run_times": {"this_property": ["HSE06 single point with band energies (58 atoms, 12 k-points, bands at 8 k-points): 46 s on 32 vCPUs (Intel Xeon).", "r²SCAN+rVV10 single point with independent-particle optics (58 atoms, 24 k-points, 259 bands, k·p interpolation between the k-points): 69 s on 16 vCPUs (Intel Xeon).", "r²SCAN+rVV10 single point with independent-particle optics (58 atoms, 24 k-points, 1 k-point for the optics, 92 empty bands): 55 s on 16 vCPUs (Intel Xeon).", "Together these used 58 vCPU-minutes."]}}